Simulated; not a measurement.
{"formula": "MgZn4S5", "space_group": "P3m1", "property": "point defect", "of": {"defect": "Al on Zn's site", "site": ["Zn", "1b", "1/3", "2/3", 0.7007]}, "method": {"name": "r²SCAN supercell at one k-point, searched from several starting structures in PBEsol, corrected for its size, and set against HSE06's band edges", "program": "VASP 6.6.1, with our DFT code for the band edges and the permittivity, and pydefect 0.10.1 for the correction", "known_error": "Twenty donors' levels were 0.15 eV from measured ones on average, but the seven deeper than 0.1 eV were 0.4 off and the worst 1.4; formation energies were 0.5 eV off for Schottky and Frenkel pairs, nearly all in halides, and a like calculation of neutral oxygen vacancies was 0.8 eV off."}, "notes": ["The remaining notes are on the crystal's structure and ground state.", "The gap in r²SCAN is typically 20 to 30% too narrow, by our tests."], "caution": "Some of these results are doubtful; see the notes after them.", "structure": {"cell": {"a": 3.844, "c": 31.549}, "sites": [["Mg", "1a", 0, 0, 0], ["Mg", "1a", 0, 0, 0.2048], ["Zn", "1a", 0, 0, 0.4055], ["Zn", "1a", 0, 0, 0.6023], ["Zn", "1a", 0, 0, 0.7991], ["Zn", "1b", "1/3", "2/3", 0.1022], ["Zn", "1b", "1/3", "2/3", 0.3071], ["Zn", "1b", "1/3", "2/3", 0.5039], ["Zn", "1b", "1/3", "2/3", 0.7007], ["Zn", "1b", "1/3", "2/3", 0.8974], ["S", "1a", 0, 0, 0.1269], ["S", "1a", 0, 0, 0.3313], ["S", "1a", 0, 0, 0.5281], ["S", "1a", 0, 0, 0.725], ["S", "1a", 0, 0, 0.9221], ["S", "1b", "1/3", "2/3", 0.0283], ["S", "1b", "1/3", "2/3", 0.2331], ["S", "1b", "1/3", "2/3", 0.4297], ["S", "1b", "1/3", "2/3", 0.6266], ["S", "1b", "1/3", "2/3", 0.8233]], "relaxed_in": "r²SCAN", "starting_structure": "a calculated one from the Alexandria database"}, "values": {"host_band_gap_eV": 3.45, "stable_charges": [1, 0], "transition_levels": [{"charges": "+1/0", "above_valence_band_eV": 3.4, "below_conduction_band_eV": 0.05, "kind": "shallow donor"}], "formation_energy_with_fermi_level_at_valence_band_top_eV": {"+1": -2.04, "0": 1.36, "-1": 5.36}, "formation_energy_with_fermi_level_in_mid_gap_eV": -0.31, "growth_for_these_energies": {"favours_the_defect": "most", "chemical_potentials_from_elements_at_0_K_eV": {"Al": -0.28, "Zn": 0.0}, "in_equilibrium_with": ["the phases into which the crystal would decompose, in its place", "elemental Zn", "solid ZnS from the Materials Project", "solid ZnAl₂S₄ from the Materials Project"]}}, "ground_state": {"method": "r²SCAN", "program": "our DFT code", "energy_above_hull_meV_per_atom": 18, "magnetic_order": "none"}, "notes_on_the_results": {"notes": ["Charges from +1 to −1 were calculated, in a supercell of 180 atoms whose images lie 11.5 Å apart. There, at one mean-value k-point, away from Γ, VASP relaxed 14 defect structures with PBEsol, and then, with r²SCAN, the best at each charge that the defect held. A relaxation stops, often at its first step in the second functional, once it is predicted to gain under 4 meV more in the first or 8 meV in the second, and that gain is counted. One that runs out of steps may have up to 50 meV left. The size correction (after Kumagai and Oba) uses a static permittivity of 8.0 to 8.2 by axis. Of three sites it is on the one that is lowest at a charge of +1, by 0.01 and 0.03 eV in PBEsol. Its other charges were started only there, and on another site its levels may differ. Of the eight sites that Zn has, only three were calculated.", "Aligned by the mean electrostatic potential, HSE06's valence-band top lies 0.46 eV below r²SCAN's, and its conduction-band bottom 0.18 eV above r²SCAN's, whose gap is 2.81 eV with the supercell's settings. Unless it is said below, a deep level stays put while those edges move, so its depth changes by that edge's shift.", "The level (+1/0) is shallow: no deeper state of its electron was found by a search that began in PBEsol, and a hydrogen-like model with a calculated band mass of 0.22 free-electron masses binds it by roughly 0.046 eV. No negative state was found to be stable in the gap (though the crossing (+1/−1) lies only 0.25 eV inside the conduction band).", "At a charge of +1, it has 4 S at 2.28 Å, where Zn had 4 S at 2.35 Å.", "At a charge of −1 it or the atoms near it can rearrange, but the best such structure that was found misses being stable by 0.55 eV where it comes nearest: it has 3 S at 2.33 Å and 2 Zn at 2.65 to 2.68 Å, where Zn had 4 S at 2.35 Å (of which 1 S is now 3.67 Å away), and lies 1.3 Å off the site.", "These energies put the crystal 18 meV per atom above its competing phases of other formulas, which is within the functional's error, so it is taken as level with them, which narrows the chemical potentials' range or fixes them.", "With the Fermi level less than 2.04 eV above the valence-band top its energy is below zero, so it would form until it had pushed the Fermi level back.", "Only the nearest neighbours are listed, so longer bonds may be left out. HSE06 often makes so wide a gap too narrow, by a few tenths of an eV or, in the widest, by over 2 eV, so levels may lie further from one edge or both than is given, and one just inside the true gap may be missed. The edges' error also passes into the formation energies of charged states, and of those with a shallow or localised carrier."]}, "run_times": {"this_property": ["Our DFT code, r²SCAN single point (20 atoms, 36 k-points): 17 s on 4 vCPUs (AMD EPYC).", "Our DFT code, HSE06 single point (20 atoms, 36 k-points): 94 s on 16 vCPUs (AMD EPYC).", "Our DFT code, r²SCAN single point with band energies (20 atoms, 64 k-points, bands at 4 k-points): 37 s on 4 vCPUs (AMD EPYC).", "Our DFT code, r²SCAN DFPT Γ-point phonons, permittivity and Born charges with their ground state (20 atoms, 49 k-points, further k-points of its own for the field's response): 2.1 min on 16 vCPUs (AMD EPYC).", "pydefect, finite-size charge corrections, 18 runs: 3 to 12 s each on 4 vCPUs (AMD EPYC), summing to 83 s.", "Its runs, timed or not, include those on the perfect crystal, and any on an element, but not those behind its hull of competing phases."]}}